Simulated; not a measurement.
{"formula": "LaYCo2", "space_group": "Amm2", "property": "magnetic moments under pressure", "method": {"name": "r²SCAN, from cells of slightly less and more volume with the shape and atoms relaxed, at 0 K", "program": "dft", "known_error": "In our tests of r²SCAN on three strongly magnetic metals, the net moment's fall with pressure was within 12% of the measured one in two of them, but three times too small in YFe₂, and in 29 crystals whose d ln m/d ln V was 1 or more, another meta-GGA found no magnetic order in half, and typically differed by a factor of two in the rest."}, "notes": ["The remaining notes are on the crystal's structure and ground state.", "r²SCAN puts the magnetic metals Cr, Fe and Co too low in energy beside many of their compounds, so one that has been made can seem unstable, most of all where that element is among its competing phases.", "r²SCAN can give a metal moments that are too large, or that the real one lacks, and can choose the wrong order."], "caution": "The crystal's structure or ground state is in some doubt; see the notes after the results.", "values": {"log_moment_slope_with_log_volume": 0.78, "hydrostatic_bulk_modulus_GPa": 40.7}, "structure": {"cell": {"a": 3.932, "b": 4.132, "c": 11.305}, "sites": [["La", "2a", 0, 0, 0], ["Y", "2b", 0.5, 0, 0.2769], ["Co", "2a", 0, 0, 0.7012], ["Co", "2b", 0.5, 0, 0.604]], "relaxed_in": "r²SCAN", "starting_structure": "a calculated one from the Alexandria database"}, "ground_state": {"method": "r²SCAN", "program": "dft", "energy_above_hull_meV_per_atom": 90, "magnetic_order": "antiferromagnetic"}, "notes_on_the_results": {"notes": ["With 2% less and more volume (steps of 0.02 in ln V), and the shape and atoms relaxed, in the same magnetic order, the pressure changes by +0.85 and −0.78 GPa, which is a bulk modulus of 40.7 GPa. Each 1% of volume changes a by 0.09%, b by −0.03% and c by 0.93%.", "The integral of the spin density's size, which is 1.12 μB per atom, changes by −1.71% when squeezed and by +1.42% when stretched, so d ln m/d ln V is 0.78.", "The remaining notes are on the crystal's structure and ground state.", "In its magnetic order, a distortion strains the crystal by up to 0.6% and shifts atoms by up to 0.03 Å, which is averaged out in the structure that is given."]}, "run_times": {"this_property": ["r²SCAN relaxation in a fixed cell, 7 runs (8 atoms, 480 k-points, spin-polarised): from 30 s (2 steps) to 2.6 min (4 steps) on 16 vCPUs, summing to 10 min."]}}